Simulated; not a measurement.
{"formula": "VPt", "space_group": "Pmma", "property": "magnetic moments under pressure", "method": {"name": "r²SCAN, from cells of slightly less and more volume with the shape and atoms relaxed, at 0 K", "program": "dft", "known_error": "In our tests of r²SCAN on three strongly magnetic metals, the net moment's fall with pressure was within 12% of the measured one in two of them, but three times too small in YFe₂, and in 29 crystals whose d ln m/d ln V was 1 or more, another meta-GGA found no magnetic order in half, and typically differed by a factor of two in the rest."}, "notes": ["r²SCAN can give V, Cr or Mn moments that are too large, or that the real metal lacks, and may then make it far too soft. In one test, on ten metals in which a third or more of the atoms were of those elements and had at least 1 μB, three bulk moduli were 24 to 43% below the measured ones, and the rest within 18%.", "The values leave out spin–orbit coupling.", "The remaining notes are on the crystal's structure and ground state.", "r²SCAN can give a metal moments that are too large, or that the real one lacks, and can choose the wrong order."], "structure": {"cell": {"a": 4.455, "b": 2.699, "c": 4.77}, "sites": [["V", "2e", 0.25, 0, 0.1724], ["Pt", "2f", 0.25, 0.5, 0.6766]], "relaxed_in": "r²SCAN", "starting_structure": "a calculated one from the Materials Project"}, "values": {"log_moment_slope_with_log_volume": 2.22, "hydrostatic_bulk_modulus_GPa": 221}, "ground_state": {"method": "r²SCAN", "program": "dft", "energy_above_hull_meV_per_atom": 0, "magnetic_order": "antiferromagnetic"}, "notes_on_the_results": {"notes": ["With 2% less and more volume (steps of 0.02 in ln V), and the shape and atoms relaxed, in the same magnetic order, the pressure changes by +4.66 and −4.19 GPa, which is a bulk modulus of 221 GPa. Each 1% of volume changes a by 0.34%, b by 0.34% and c by 0.33%.", "The integral of the spin density's size, which is 0.82 μB per atom, changes by −4.38% when squeezed and by +4.49% when stretched, so d ln m/d ln V is 2.22."]}, "run_times": {"this_property": ["r²SCAN relaxation in a fixed cell, 6 runs (8 atoms, 768 k-points, spin-polarised): from 28 s (3 steps) to 78 s (4 steps) on 16 vCPUs, summing to 4.7 min."]}}